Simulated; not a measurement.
{"formula": "AgRhTeO6", "space_group": "P-31c", "property": "phonon spectrum", "method": {"name": "harmonic phonons by finite displacements in r²SCAN", "program": "The DFT code for the forces and phonopy 4.13 for the interpolation, with our own scripts for the force constants and sums", "known_error": "In our tests on crystals that r²SCAN makes magnetic metals, the highest optical frequency at Γ, without any longitudinal shift, was typically 4% from the measured one and at worst 19% (12 crystals), but it gave a stable ferromagnet (hcp Co) a large imaginary mode in two programs."}, "notes": ["The force constants are from frozen waves at 6 distinct wavevectors, on a superlattice that is at least 10 Å across. The softest waves were calculated again with more k-points.", "Its magnetic state has less symmetry than its space group, as has any distortion that comes with it, which can split modes, and where it makes two kinds of one named point, the softer is listed.", "The electrons are smeared by 0.15 eV, which weakens any anomaly that comes from the Fermi surface.", "The sums over the modes are given whether or not the crystal survives to each temperature, and leave out anharmonicity, thermal expansion, the electrons' part and the spins' part.", "The k-points can move a metal's low modes far: in our tests a denser mesh raised one by half in one metal, and made a large imaginary one real in another.", "The spectrum is that of this magnetic state, and weak moments that the real metal lacks could hide an instability.", "An instability that the Fermi surface causes between the calculated wavevectors could be missed, as could a weak one to a uniform strain.", "The Debye temperature is that of a Debye spectrum with the same mean frequency, and can lie far from the usual one, which rests on the sound waves.", "The dispersion's lines are in the reciprocal axes of the conventional cell, and run from Γ up to the wave that doubles the primitive cell. A point with * is interpolated, which is least sure for the lowest branches, and can make a real mode imaginary. The moments make some equivalent directions unlike. Each line is only one of those, and its indices don't say which.", "The values leave out spin–orbit coupling.", "The remaining notes are on the crystal's structure and ground state.", "Without a U, r²SCAN can turn an insulating oxide or halide with moments into a metal.", "The magnetic orders were compared without spin–orbit coupling, which is strong on Rh, and can change which is lowest.", "r²SCAN can give a metal moments that are too large, or that the real one lacks, and can choose the wrong order."], "caution": "Some of these results are doubtful; see the notes after them.", "structure": {"cell": {"a": 5.178, "c": 9.551}, "sites": [["Ag", "2b", 0, 0, 0], ["Rh", "2c", "1/3", "2/3", 0.25], ["Te", "2d", "2/3", "1/3", 0.25], ["O", "12i", 0.0029, 0.372, 0.6371]], "relaxed_in": "r²SCAN", "starting_structure": "a calculated one from the Alexandria database"}, "values": {"has_imaginary_modes": null, "highest_frequency_cm-1": 653, "optical_frequencies_at_gamma_cm-1": [26, 34, 80, 92, 102, 117, 120, 133, 152, 157, 164, 204, 207, 216, 224, 255, 261, 274, 289, 290, 294, 294, 296, 301, 302, 309, 310, 401, 415, 418, 420, 513, 516, 520, 524, 525, 527, 529, 532, 566, 571, 583, 585, 592, 598, 613, 620, 621, 631, 650, 651], "frequencies_at_zone_boundary_cm-1": {"A": [14, 14, 20, 20, 60, 60, 105, 105, 126, 126, 137, 137, 161, 161, 210, 210, 213, 213, 257, 257, 286, 286, 293, 293, 296, 296, 303, 303, 306, 306, 412, 412, 417, 417, 521, 521, 524, 524, 529, 529, 543, 543, 543, 543, 585, 585, 595, 595, 618, 618, 639, 639, 642, 642], "M": [69, 78, 82, 86, 91, 94, 108, 112, 113, 114, 124, 150, 189, 193, 208, 213, 218, 224, 226, 239, 245, 251, 257, 277, 290, 303, 325, 329, 341, 354, 450, 456, 461, 465, 503, 505, 507, 522, 530, 536, 540, 545, 558, 566, 569, 580, 594, 597, 603, 624, 629, 638, 646, 652], "L": [76, 76, 80, 84, 96, 97, 108, 114, 116, 120, 131, 131, 192, 193, 208, 209, 218, 226, 230, 231, 252, 253, 274, 276, 289, 291, 324, 325, 347, 348, 450, 451, 456, 457, 504, 504, 521, 523, 538, 539, 540, 544, 551, 560, 563, 570, 593, 597, 615, 618, 636, 641, 644, 646]}, "dispersion_cm-1": {"(ζ, 0, 0)": {"ζ = 0": [0, 0, 0, 26, 34, 80, 92, 102, 117, 120, 133, 152, 157, 164, 204, 207, 216, 224, 255, 261, 274, 289, 290, 294, 294, 296, 301, 302, 309, 310, 401, 415, 418, 420, 513, 516, 520, 524, 525, 527, 529, 532, 566, 571, 583, 585, 592, 598, 613, 620, 621, 631, 650, 651], "ζ = 1/4*": [39, 52, 66, 78, 86, 93, 106, 110, 119, 135, 138, 142, 147, 148, 205, 211, 215, 221, 237, 245, 260, 275, 281, 286, 290, 298, 315, 323, 331, 340, 422, 434, 437, 440, 506, 510, 517, 521, 528, 537, 538, 544, 553, 559, 580, 582, 590, 595, 614, 622, 636, 636, 643, 650], "ζ = 1/2": [69, 78, 82, 86, 91, 94, 108, 112, 113, 114, 124, 150, 189, 193, 208, 213, 218, 224, 226, 239, 245, 251, 257, 277, 290, 303, 325, 329, 341, 354, 450, 456, 461, 465, 503, 505, 507, 522, 530, 536, 540, 545, 558, 566, 569, 580, 594, 597, 603, 624, 629, 638, 646, 652]}, "(ζ, ζ, 0)": {"ζ = 0": [0, 0, 0, 26, 34, 80, 92, 102, 117, 120, 133, 152, 157, 164, 204, 207, 216, 224, 255, 261, 274, 289, 290, 294, 294, 296, 301, 302, 309, 310, 401, 415, 418, 420, 513, 516, 520, 524, 525, 527, 529, 532, 566, 571, 583, 585, 592, 598, 613, 620, 621, 631, 650, 651], "ζ = 1/3*": [84, 88, 94, 97, 101, 105, 106, 110, 111, 117, 135, 137, 184, 188, 194, 206, 213, 217, 247, 249, 261, 263, 272, 276, 289, 291, 306, 310, 344, 360, 441, 445, 486, 488, 502, 504, 512, 515, 519, 525, 539, 540, 567, 569, 572, 583, 584, 585, 618, 618, 639, 640, 644, 647], "ζ = 1/2": [72, 75, 78, 84, 91, 102, 108, 111, 116, 118, 124, 145, 190, 195, 209, 210, 217, 220, 231, 242, 248, 253, 258, 276, 287, 301, 325, 327, 338, 354, 450, 450, 454, 458, 505, 506, 510, 528, 528, 537, 539, 549, 551, 559, 574, 577, 595, 600, 605, 623, 624, 637, 648, 651]}, "(0, 0, ζ)": {"ζ = 0": [0, 0, 0, 26, 34, 80, 92, 102, 117, 120, 133, 152, 157, 164, 204, 207, 216, 224, 255, 261, 274, 289, 290, 294, 294, 296, 301, 302, 309, 310, 401, 415, 418, 420, 513, 516, 520, 524, 525, 527, 529, 532, 566, 571, 583, 585, 592, 598, 613, 620, 621, 631, 650, 651], "ζ = 1/4*": [7, 7, 23, 28, 32, 82, 92, 105, 123, 124, 131, 148, 159, 164, 206, 208, 214, 221, 255, 259, 278, 290, 291, 294, 295, 296, 299, 303, 308, 309, 405, 416, 418, 418, 516, 519, 522, 524, 527, 527, 531, 535, 558, 561, 585, 586, 593, 597, 615, 619, 628, 635, 647, 649], "ζ = 1/2": [14, 14, 20, 20, 60, 60, 105, 105, 126, 126, 137, 137, 161, 161, 210, 210, 213, 213, 257, 257, 286, 286, 293, 293, 296, 296, 303, 303, 306, 306, 412, 412, 417, 417, 521, 521, 524, 524, 529, 529, 543, 543, 543, 543, 585, 585, 595, 595, 618, 618, 639, 639, 642, 642]}}, "density_of_states": {"bin_width_cm-1": 40, "percent_of_modes": [1, 5, 11, 7, 3, 8, 7, 9, 4, 0, 3, 4, 6, 11, 9, 6, 5]}, "mean_frequency_cm-1": 353, "mean_frequency_by_element_cm-1": {"Ag": 116, "Rh": 249, "Te": 216, "O": 433}, "debye_temperature_of_the_mean_frequency_K": 678, "widest_gap_cm-1": 39, "branch_groups": [{"branches": 30, "range_cm-1": [0, 362], "kinetic_energy_percent": {"O": 46, "Ag": 20, "Te": 18, "Rh": 17}}, {"branches": 4, "range_cm-1": [401, 489], "kinetic_energy_percent": {"O": 95}}, {"branches": 20, "range_cm-1": [500, 653], "kinetic_energy_percent": {"O": 93}}], "zero_point_energy_meV_per_atom": 65.7, "vibrational_free_energy_meV_per_atom": {"50 K": 65, "100 K": 64, "200 K": 54, "298 K": 37, "600 K": -52, "1000 K": -225}, "vibrational_entropy_J_per_K_mol_atoms": {"50 K": 1.7, "100 K": 5.5, "200 K": 13.4, "298 K": 20.2, "600 K": 35.2, "1000 K": 47.4}, "isochoric_heat_capacity_J_per_K_mol_atoms": {"50 K": 3.4, "100 K": 8.0, "200 K": 15.1, "298 K": 19.1, "600 K": 23.1, "1000 K": 24.3}, "isochoric_specific_heat_at_298_K_J_per_g_K": 0.395, "mean_on_site_force_constant_N_per_m": {"Ag": 100, "Rh": 530, "Te": 520, "O": 203}, "rms_displacement_along_one_axis_at_298_K_Å": null, "rms_displacement_along_one_axis_at_0_K_Å": null, "rms_displacement_by_axis_at_298_K_Å": null}, "ground_state": {"method": "r²SCAN", "program": "dft", "energy_above_hull_meV_per_atom": 40, "magnetic_order": "antiferromagnetic"}, "notes_on_the_results": {"notes": ["The mode of 14 cm⁻¹ at A is within the calculation's noise of zero, and so might be imaginary.", "The zone's boundary is listed only where a wave doubles the cell. The softest mode there has 33% of its kinetic energy on Te, 26% on Rh, 25% on O and 16% on Ag, and moves the atoms mostly perpendicular to c.", "A mode at Γ or on the zone's boundary is too soft, beside the calculation's noise, to be sure of its frequency or that it's real, so the displacements are unsettled and may be far off, and the sums at 50 to 200 K are less sure than the rest.", "It's calculated as a metal, without LO–TO splitting, so if the real crystal has a gap, the top of each band of modes may be too low.", "The forces are those of its calculated antiferromagnetic order at 0 K.", "The remaining notes are on the crystal's structure and ground state.", "A distortion to a lower symmetry strains the crystal by up to 2.1% and shifts atoms by up to 0.05 Å, which is averaged out in the structure that is given."]}, "run_times": {"this_property": ["r²SCAN single point, 149 runs (spin-polarised): from 41 s (18 atoms, 240 k-points) to 8.9 min (36 atoms, 240 k-points) on 16 vCPUs (AMD EPYC), summing to 7.8 h.", "phonopy, phonon spectrum and thermal properties from given force constants (18 atoms): 2 s on 4 vCPUs (AMD EPYC).", "phonopy, phonon density of states from given force constants (18 atoms): 2 s on 4 vCPUs (AMD EPYC).", "phonopy, phonon dispersion from given force constants (18 atoms): 2 s on 4 vCPUs (AMD EPYC).", "Together these used 125 vCPU-hours."]}}